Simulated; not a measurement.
{"formula": "Ba3CuTa2O9", "space_group": "C2/m", "property": "Bader charges", "method": {"name": "r²SCAN+U (U = 3 eV on Cu), with Bader's analysis of the density", "program": "our DFT code", "known_error": "In our tests on over 100 crystals, our DFT code's and VASP's mean charges of an element differed by 0.01 e in the median, and by about 0.3 e at most, in perchlorates, where our DFT code's match a calculation with all the electrons."}, "notes": ["Sites are numbered by element in the order of the structure's list, and are given only where an element's atoms differ by 0.05 e or more.", "A Bader charge is not an oxidation state: in a salt it's usually smaller, and in an alloy it also counts how the atoms share the space.", "Our own script averages the atoms' charges, and gives any maximum of the density on a bond between two like atoms of a non-metal or metalloid to those atoms.", "The values leave out spin–orbit coupling.", "The remaining notes are on the crystal's structure and ground state.", "In our tests on ten oxides and oxychlorides of divalent Cu, the gap in r²SCAN with a U missed measured ones by 0.4 eV on average, and was from 1.0 too narrow to 0.4 too wide.", "r²SCAN+U can choose the wrong magnetic order, or give one to a crystal that really has none.", "With a U, an order of the d orbitals can distort a crystal far more than it really does."], "values": {"mean_charges_e": {"Ba": 1.6, "Cu": 1.28, "Ta": 2.94, "O": -1.33}, "charges_of_unlike_sites_e": {"O1": -1.41, "O2": -1.37, "O3": -1.31, "O4": -1.3}, "mean_basin_volumes_Å3": {"Ba": 21.4, "Cu": 9.2, "Ta": 9.0, "O": 12.8}}, "structure": {"cell": {"a": 10.224, "b": 5.67, "c": 7.13, "beta": 93.6}, "sites": [["Ba", "2a", 0, 0, 0], ["Ba", "4i", 0.3307, 0, 0.6613], ["Cu", "2c", 0, 0, 0.5], ["Ta", "4i", 0.3385, 0, 0.1754], ["O", "2b", 0, 0.5, 0], ["O", "4e", 0.25, 0.25, 0], ["O", "4i", 0.1886, 0, 0.3189], ["O", "8j", 0.0766, 0.2514, 0.6749]], "relaxed_in": "r²SCAN+U (U = 3 eV on Cu)", "starting_structure": "a calculated one from the Open Quantum Materials Database"}, "ground_state": {"method": "r²SCAN+U", "program": "our DFT code", "energy_above_hull_meV_per_atom": 0, "magnetic_order": "antiferromagnetic"}, "notes_on_the_results": {"notes": ["The remaining notes are on the crystal's structure and ground state.", "The crystal's relaxation began in space group P-3m1 with 15 atoms in the primitive cell, and didn't keep that symmetry."]}, "run_times": {"this_property": ["Our DFT code, r²SCAN+U single point with Bader charges (30 atoms, 120 k-points, spin-polarised): 1.9 min on 16 vCPUs (Intel Xeon)."]}}